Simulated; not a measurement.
{"material": "amorphous CaMgO₂ on GaN", "family": "amorphous insulators on GaN and silicon carbide", "design": {"channel": "GaN", "host": "Ca", "guest": "Mg", "share": 0.5, "nitrogen": 0}, "what": "one periodic stack of amorphous CaMgO₂ and GaN(0001), with two interfaces", "formula": "Ca32Ga120Mg32H18N120O73", "method": "Quenched from the melt with the learned potential PET-MAD, and partly relaxed in r²SCAN with the channel's inner planes held. The barriers use this stack's line-up, HSE06 edges for the channel, and dielectric-dependent PBE0 edges for the vibrating glass. The channel is two mirrored halves, whose backs are capped with hydrogen and face each other across a gap.", "check_against_measurements": {"summary": "Barriers for holes were compared with 18 photoemission values from three groups, mostly of simple oxides on GaN. A change of insulator within one group's values was 0.63 eV off, against 1.03 eV for predicting no change, but among the metal oxides alone it was hardly better than predicting no change. Barriers for electrons failed the same check (1.6 eV off, no better than no change), and oxynitrides, the interface's own dipole and the other properties are unchecked.", "properties": {"barrier for holes": {"bar": "missed, with an error in a change of 0.63 eV, where 0.5 was allowed and predicting no change gives 1.03", "least_change_taken_as_resolved": "0.65 eV"}}, "failed": {"barrier for electrons": "an error in a change of 1.63 eV, against a bar of 0.50 and 1.60 for predicting no change"}}, "known_limit": "Against 12 measured cases on GaN and SiC, ten of this method's conduction edges were within about 0.8 eV, as often high as low. MgO's was about 3 eV too low, and that of an oxide of Al and Ti 1.5 eV too high. So a change in the barrier for electrons between insulators was no better than predicting none.", "caveats": ["By our own rule, a cell is partly crystallised if its cations' strongest Bragg peak is over half a perfect crystal's. Glassy ones have 0.15 to 0.4 of it, and some lie between.", "The hybrid's gaps of these glasses can miss those of real films by about 2 eV either way. Silica's is 9.9 eV against a measured 8.9 (Afanas'ev and Stesmans, 2000), and MgO's barriers on GaN are 2.3 eV for holes and 0.1 for electrons, against a measured 1.2 and 2.8 (Supardan and colleagues, 2019)."], "against_photoemission": "This very pair wasn't compared. In the check's MgO on GaN, the insulator's conduction edge over the channel's valence edge is 2.91 eV below one group's measured value, and the barrier for holes is 1.12 eV above one group's measured value. This design may miss by another amount.", "quench_ps": 13.8, "partly_crystallised": false, "strongest_bragg_peak_of_the_cations": 0.309, "barriers_ev": {"electrons": 0.071, "holes": 2.049}, "r2scan_gap_at_one_k_point_ev": 1.678, "largest_force_left_ev_angstrom": 0.103, "structure_from_learned_potential": {"lattice_angstrom": [[9.567, 5.524, 0.0], [-9.567, 5.524, 0.0], [0.0, 0.0, 49.716]], "sites_fractional": [["Ga", 0.0022, 0.5006, 0.5634], ["Ga", 0.1666, 0.8321, 0.5658], ["Ga", 0.0024, 0.9991, 0.5642], ["Ga", 0.1711, 0.3322, 0.5645], ["Ga", 0.3388, 0.6654, 0.5664], ["Ga", 0.331, 0.162, 0.5653], ["Ga", 0.5006, 0.4929, 0.5642], ["Ga", 0.6696, 0.8367, 0.5641], ["Ga", 0.4995, 0.9963, 0.5649], ["Ga", 0.6693, 0.3308, 0.5642], ["Ga", 0.8356, 0.6669, 0.5654], ["Ga", 0.8354, 0.166, 0.563], ["N", 0.1718, 0.6673, 0.5523], ["N", 0.3332, 0.9971, 0.5519], ["N", 0.1685, 0.1656, 0.5511], ["N", 0.3371, 0.4992, 0.5518], ["N", 0.5011, 0.8315, 0.5515], ["N", 0.5006, 0.3275, 0.5515], ["N", 0.6671, 0.6653, 0.5523], ["N", 0.836, 0.0001, 0.5507], ["N", 0.667, 0.1639, 0.5512], ["N", 0.8338, 0.5, 0.5516], ["N", 0.0006, 0.8308, 0.5516], ["N", 0.0034, 0.3333, 0.5512], ["Ga", 0.1682, 0.6675, 0.5128], ["Ga", 0.3332, 0.9996, 0.5127], ["Ga", 0.1671, 0.1666, 0.5122], ["Ga", 0.3338, 0.5004, 0.5125], ["Ga", 0.4998, 0.8329, 0.5125], ["Ga", 0.4997, 0.3322, 0.5123], ["Ga", 0.6669, 0.6665, 0.5127], ["Ga", 0.8337, 0.9999, 0.5119], ["Ga", 0.6663, 0.1661, 0.5121], ["Ga", 0.8332, 0.5003, 0.5123], ["Ga", 0.0003, 0.8328, 0.5125], ["Ga", 0.0008, 0.3333, 0.5121], ["N", 0.0, 0.5, 0.4992], ["N", 0.1667, 0.8333, 0.4992], ["N", 0.0, 0.0, 0.4992], ["N", 0.1667, 0.3333, 0.4992], ["N", 0.3333, 0.6667, 0.4992], ["N", 0.3333, 0.1667, 0.4992], ["N", 0.5, 0.5, 0.4992], ["N", 0.6667, 0.8333, 0.4992], ["N", 0.5, 0.0, 0.4992], ["N", 0.6667, 0.3333, 0.4992], ["N", 0.8333, 0.6667, 0.4992], ["N", 0.8333, 0.1667, 0.4992], ["Ga", 0.0, 0.5, 0.4599], ["Ga", 0.1667, 0.8333, 0.4599], ["Ga", 0.0, 0.0, 0.4599], ["Ga", 0.1667, 0.3333, 0.4599], ["Ga", 0.3333, 0.6667, 0.4599], ["Ga", 0.3333, 0.1667, 0.4599], ["Ga", 0.5, 0.5, 0.4599], ["Ga", 0.6667, 0.8333, 0.4599], ["Ga", 0.5, 0.0, 0.4599], ["Ga", 0.6667, 0.3333, 0.4599], ["Ga", 0.8333, 0.6667, 0.4599], ["Ga", 0.8333, 0.1667, 0.4599], ["N", 0.1667, 0.6667, 0.447], ["N", 0.3333, 1.0, 0.447], ["N", 0.1667, 0.1667, 0.447], ["N", 0.3333, 0.5, 0.447], ["N", 0.5, 0.8333, 0.447], ["N", 0.5, 0.3333, 0.447], ["N", 0.6667, 0.6667, 0.447], ["N", 0.8333, 1.0, 0.447], ["N", 0.6667, 0.1667, 0.447], ["N", 0.8333, 0.5, 0.447], ["N", 0.0, 0.8333, 0.447], ["N", 1.0, 0.3333, 0.447], ["Ga", 0.1667, 0.6667, 0.4076], ["Ga", 0.3333, 1.0, 0.4076], ["Ga", 0.1667, 0.1667, 0.4076], ["Ga", 0.3333, 0.5, 0.4076], ["Ga", 0.5, 0.8333, 0.4076], ["Ga", 0.5, 0.3333, 0.4076], ["Ga", 0.6667, 0.6667, 0.4076], ["Ga", 0.8333, 1.0, 0.4076], ["Ga", 0.6667, 0.1667, 0.4076], ["Ga", 0.8333, 0.5, 0.4076], ["Ga", 0.0, 0.8333, 0.4076], ["Ga", 1.0, 0.3333, 0.4076], ["N", 0.0, 0.5, 0.3948], ["N", 0.1667, 0.8333, 0.3948], ["N", 0.0, 0.0, 0.3948], ["N", 0.1667, 0.3333, 0.3948], ["N", 0.3333, 0.6667, 0.3948], ["N", 0.3333, 0.1667, 0.3948], ["N", 0.5, 0.5, 0.3948], ["N", 0.6667, 0.8333, 0.3948], ["N", 0.5, 0.0, 0.3948], ["N", 0.6667, 0.3333, 0.3948], ["N", 0.8333, 0.6667, 0.3948], ["N", 0.8333, 0.1667, 0.3948], ["Ga", 0.0, 0.5, 0.3554], ["Ga", 0.1667, 0.8333, 0.3554], ["Ga", 0.0, 0.0, 0.3554], ["Ga", 0.1667, 0.3333, 0.3554], ["Ga", 0.3333, 0.6667, 0.3554], ["Ga", 0.3333, 0.1667, 0.3554], ["Ga", 0.5, 0.5, 0.3554], ["Ga", 0.6667, 0.8333, 0.3554], ["Ga", 0.5, 0.0, 0.3554], ["Ga", 0.6667, 0.3333, 0.3554], ["Ga", 0.8333, 0.6667, 0.3554], ["Ga", 0.8333, 0.1667, 0.3554], ["N", 0.1667, 0.6667, 0.3425], ["N", 0.3333, 1.0, 0.3425], ["N", 0.1667, 0.1667, 0.3425], ["N", 0.3333, 0.5, 0.3425], ["N", 0.5, 0.8333, 0.3425], ["N", 0.5, 0.3333, 0.3425], ["N", 0.6667, 0.6667, 0.3425], ["N", 0.8333, 1.0, 0.3425], ["N", 0.6667, 0.1667, 0.3425], ["N", 0.8333, 0.5, 0.3425], ["N", 0.0, 0.8333, 0.3425], ["N", 1.0, 0.3333, 0.3425], ["H", 0.3333, 1.0, 0.322], ["H", 0.1667, 0.1667, 0.322], ["H", 0.3333, 0.5, 0.322], ["H", 0.5, 0.8333, 0.322], ["H", 0.6667, 0.6667, 0.322], ["H", 0.6667, 0.1667, 0.322], ["H", 0.8333, 0.5, 0.322], ["H", 0.0, 0.8333, 0.322], ["H", 1.0, 0.3333, 0.322], ["Ga", 0.9996, 0.5006, 0.9988], ["Ga", 0.1649, 0.8337, 0.0015], ["Ga", 0.005, 0.0023, 0.0009], ["Ga", 0.1693, 0.3351, 0.9992], ["Ga", 0.329, 0.6639, 0.9994], ["Ga", 0.3354, 0.1703, 0.9997], ["Ga", 0.504, 0.5046, 0.0001], ["Ga", 0.6687, 0.8354, 0.9992], ["Ga", 0.5011, 0.0019, 0.0006], ["Ga", 0.6709, 0.3399, 0.0005], ["Ga", 0.8333, 0.6704, 0.0004], ["Ga", 0.8367, 0.1677, 0.9995], ["N", 0.1648, 0.6654, 0.0131], ["N", 0.3342, 0.0024, 0.013], ["N", 0.1696, 0.1706, 0.0133], ["N", 0.3344, 0.5007, 0.0127], ["N", 0.4987, 0.8321, 0.0121], ["N", 0.5025, 0.3364, 0.0129], ["N", 0.6676, 0.6705, 0.0135], ["N", 0.8353, 0.0019, 0.0127], ["N", 0.6702, 0.17, 0.0126], ["N", 0.8371, 0.5045, 0.0131], ["N", 0.9995, 0.8348, 0.0141], ["N", 0.0019, 0.3352, 0.0122], ["Ga", 0.1663, 0.666, 0.0521], ["Ga", 0.3335, 0.0006, 0.0522], ["Ga", 0.1673, 0.1675, 0.0522], ["Ga", 0.3335, 0.5, 0.0519], ["Ga", 0.4998, 0.8326, 0.0517], ["Ga", 0.5003, 0.3338, 0.052], ["Ga", 0.6669, 0.6673, 0.0523], ["Ga", 0.8334, 0.0001, 0.052], ["Ga", 0.6675, 0.1673, 0.052], ["Ga", 0.8344, 0.5009, 0.0521], ["Ga", 0.9997, 0.8334, 0.0526], ["Ga", 0.0005, 0.3338, 0.0517], ["N", 0.0, 0.5, 0.0651], ["N", 0.1667, 0.8333, 0.0651], ["N", 0.0, 0.0, 0.0651], ["N", 0.1667, 0.3333, 0.0651], ["N", 0.3333, 0.6667, 0.0651], ["N", 0.3333, 0.1667, 0.0651], ["N", 0.5, 0.5, 0.0651], ["N", 0.6667, 0.8333, 0.0651], ["N", 0.5, 0.0, 0.0651], ["N", 0.6667, 0.3333, 0.0651], ["N", 0.8333, 0.6667, 0.0651], ["N", 0.8333, 0.1667, 0.0651], ["Ga", 0.0, 0.5, 0.1045], ["Ga", 0.1667, 0.8333, 0.1045], ["Ga", 0.0, 0.0, 0.1045], ["Ga", 0.1667, 0.3333, 0.1045], ["Ga", 0.3333, 0.6667, 0.1045], ["Ga", 0.3333, 0.1667, 0.1045], ["Ga", 0.5, 0.5, 0.1045], ["Ga", 0.6667, 0.8333, 0.1045], ["Ga", 0.5, 0.0, 0.1045], ["Ga", 0.6667, 0.3333, 0.1045], ["Ga", 0.8333, 0.6667, 0.1045], ["Ga", 0.8333, 0.1667, 0.1045], ["N", 0.1667, 0.6667, 0.1174], ["N", 0.3333, 1.0, 0.1174], ["N", 0.1667, 0.1667, 0.1174], ["N", 0.3333, 0.5, 0.1174], ["N", 0.5, 0.8333, 0.1174], ["N", 0.5, 0.3333, 0.1174], ["N", 0.6667, 0.6667, 0.1174], ["N", 0.8333, 1.0, 0.1174], ["N", 0.6667, 0.1667, 0.1174], ["N", 0.8333, 0.5, 0.1174], ["N", 0.0, 0.8333, 0.1174], ["N", 1.0, 0.3333, 0.1174], ["Ga", 0.1667, 0.6667, 0.1567], ["Ga", 0.3333, 1.0, 0.1567], ["Ga", 0.1667, 0.1667, 0.1567], ["Ga", 0.3333, 0.5, 0.1567], ["Ga", 0.5, 0.8333, 0.1567], ["Ga", 0.5, 0.3333, 0.1567], ["Ga", 0.6667, 0.6667, 0.1567], ["Ga", 0.8333, 1.0, 0.1567], ["Ga", 0.6667, 0.1667, 0.1567], ["Ga", 0.8333, 0.5, 0.1567], ["Ga", 0.0, 0.8333, 0.1567], ["Ga", 1.0, 0.3333, 0.1567], ["N", 0.0, 0.5, 0.1696], ["N", 0.1667, 0.8333, 0.1696], ["N", 0.0, 0.0, 0.1696], ["N", 0.1667, 0.3333, 0.1696], ["N", 0.3333, 0.6667, 0.1696], ["N", 0.3333, 0.1667, 0.1696], ["N", 0.5, 0.5, 0.1696], ["N", 0.6667, 0.8333, 0.1696], ["N", 0.5, 0.0, 0.1696], ["N", 0.6667, 0.3333, 0.1696], ["N", 0.8333, 0.6667, 0.1696], ["N", 0.8333, 0.1667, 0.1696], ["Ga", 0.0, 0.5, 0.209], ["Ga", 0.1667, 0.8333, 0.209], ["Ga", 0.0, 0.0, 0.209], ["Ga", 0.1667, 0.3333, 0.209], ["Ga", 0.3333, 0.6667, 0.209], ["Ga", 0.3333, 0.1667, 0.209], ["Ga", 0.5, 0.5, 0.209], ["Ga", 0.6667, 0.8333, 0.209], ["Ga", 0.5, 0.0, 0.209], ["Ga", 0.6667, 0.3333, 0.209], ["Ga", 0.8333, 0.6667, 0.209], ["Ga", 0.8333, 0.1667, 0.209], ["N", 0.1667, 0.6667, 0.2218], ["N", 0.3333, 1.0, 0.2218], ["N", 0.1667, 0.1667, 0.2218], ["N", 0.3333, 0.5, 0.2218], ["N", 0.5, 0.8333, 0.2218], ["N", 0.5, 0.3333, 0.2218], ["N", 0.6667, 0.6667, 0.2218], ["N", 0.8333, 1.0, 0.2218], ["N", 0.6667, 0.1667, 0.2218], ["N", 0.8333, 0.5, 0.2218], ["N", 0.0, 0.8333, 0.2218], ["N", 1.0, 0.3333, 0.2218], ["H", 0.3333, 1.0, 0.2424], ["H", 0.1667, 0.1667, 0.2424], ["H", 0.3333, 0.5, 0.2424], ["H", 0.5, 0.8333, 0.2424], ["H", 0.6667, 0.6667, 0.2424], ["H", 0.6667, 0.1667, 0.2424], ["H", 0.8333, 0.5, 0.2424], ["H", 0.0, 0.8333, 0.2424], ["H", 1.0, 0.3333, 0.2424], ["Mg", 0.1731, 0.17, 0.9432], ["Ca", 0.2912, 0.9491, 0.7963], ["O", 0.8294, 0.818, 0.6914], ["Mg", 0.6559, 0.6654, 0.613], ["O", 0.4181, 0.1674, 0.7081], ["O", 0.8374, 0.1694, 0.6006], ["Ca", 0.1304, 0.5701, 0.743], ["Ca", 0.2956, 0.4429, 0.6968], ["O", 0.3514, 0.3531, 0.7378], ["O", 0.3066, 0.6466, 0.9623], ["O", 0.4988, 0.679, 0.7018], ["O", 0.6386, 0.259, 0.8103], ["O", 0.1716, 0.0029, 0.6629], ["Mg", 0.3873, 0.7623, 0.6898], ["Ca", 0.826, 0.1724, 0.8935], ["Mg", 0.0042, 0.992, 0.8949], ["Ca", 0.3372, 0.9921, 0.627], ["Mg", 0.6733, 0.683, 0.9412], ["O", 0.2936, 0.8051, 0.9164], ["O", 0.1126, 0.1729, 0.8658], ["O", 0.7235, 0.8375, 0.7496], ["Ca", 0.4533, 0.2969, 0.821], ["Ca", 0.9476, 0.084, 0.7452], ["O", 0.0776, 0.0077, 0.726], ["O", 0.1706, 0.6961, 0.8613], ["O", 0.1715, 0.3367, 0.6016], ["O", 0.7762, 0.3218, 0.6916], ["O", 0.9907, 0.8386, 0.8704], ["O", 0.8416, 0.168, 0.9613], ["Mg", 0.2724, 0.1342, 0.7357], ["O", 0.0174, 0.3603, 0.6515], ["O", 0.689, 0.5301, 0.9121], ["Mg", 0.6665, 0.1535, 0.6172], ["O", 0.0611, 0.4183, 0.9011], ["Ca", 0.2321, 0.3826, 0.7726], ["O", 0.3919, 0.1008, 0.7622], ["Ca", 0.1708, 0.6618, 0.624], ["O", 0.6688, 0.3191, 0.6018], ["O", 0.4361, 0.8693, 0.8117], ["O", 0.3363, 0.1789, 0.9628], ["Ca", 0.3567, 0.4916, 0.6278], ["O", 0.5706, 0.6612, 0.647], ["Ca", 0.6863, 0.9111, 0.706], ["O", 0.3274, 0.1618, 0.6024], ["Mg", 0.3523, 0.1826, 0.6725], ["O", 0.3141, 0.33, 0.6618], ["O", 0.6452, 0.5364, 0.7127], ["Mg", 0.8556, 0.698, 0.8972], ["Ca", 0.0023, 0.494, 0.6809], ["O", 0.1746, 0.004, 0.9122], ["Mg", 0.4839, 0.0599, 0.7306], ["O", 0.5028, 0.196, 0.6492], ["O", 0.946, 0.0545, 0.6508], ["O", 0.6805, 0.8462, 0.962], ["Ca", 0.4884, 0.5091, 0.885], ["O", 0.9947, 0.1462, 0.9182], ["Mg", 0.6762, 0.1803, 0.9508], ["Ca", 0.5531, 0.8622, 0.775], ["Ca", 0.4874, 0.8243, 0.9411], ["Ca", 0.5151, 0.3509, 0.9397], ["O", 0.9983, 0.6565, 0.654], ["O", 0.5055, 0.9945, 0.6018], ["Ca", 0.2962, 0.6405, 0.8912], ["O", 0.1725, 0.3378, 0.9615], ["O", 0.4738, 0.6467, 0.9167], ["Mg", 0.1435, 0.8104, 0.893], ["Ca", 0.5302, 0.6148, 0.7413], ["O", 0.0321, 0.3307, 0.7516], ["Ca", 0.2824, 0.6443, 0.8247], ["Ca", 0.1464, 0.8106, 0.6834], ["Mg", 0.1686, 0.3377, 0.8391], ["Mg", 0.5005, 0.3058, 0.6169], ["O", 0.8247, 0.664, 0.6032], ["Ca", 0.5392, 0.0645, 0.8375], ["O", 0.6901, 0.0717, 0.651], ["Mg", 0.0099, 0.3345, 0.9443], ["Mg", 0.9942, 0.0031, 0.6851], ["Ca", 0.8867, 0.7729, 0.7308], ["Mg", 0.5994, 0.1419, 0.6761], ["Mg", 0.7801, 0.4738, 0.7143], ["Mg", 0.1439, 0.2989, 0.8963], ["Ca", 0.11, 0.0408, 0.8284], ["O", 0.8471, 0.8469, 0.9187], ["O", 0.152, 0.826, 0.9649], ["O", 0.5016, 0.3403, 0.8639], ["O", 0.6842, 0.8448, 0.6013], ["Mg", 0.8593, 0.9997, 0.9459], ["O", 0.3223, 0.8069, 0.6565], ["Mg", 0.6014, 0.2119, 0.7733], ["O", 0.9942, 0.4934, 0.9607], ["O", 0.2319, 0.2656, 0.8095], ["Mg", 0.029, 0.494, 0.8658], ["Mg", 0.6457, 0.6556, 0.6818], ["Ca", 0.8361, 0.4963, 0.625], ["O", 0.07, 0.858, 0.8033], ["Mg", 0.8291, 0.3366, 0.8289], ["Mg", 0.1491, 0.6725, 0.9445], ["O", 0.6879, 0.3522, 0.9634], ["Mg", 0.8815, 0.1755, 0.6667], ["O", 0.8616, 0.4958, 0.8538], ["Mg", 0.0055, 0.3341, 0.6132], ["O", 0.0464, 0.4161, 0.8303], ["O", 0.3525, 0.6641, 0.6035], ["O", 0.9971, 0.9995, 0.6006], ["O", 0.1578, 0.8301, 0.6028], ["Mg", 0.8422, 0.0107, 0.6171], ["O", 0.6793, 0.3459, 0.7446], ["Mg", 0.3472, 0.5012, 0.9452], ["Ca", 0.3104, 0.1598, 0.879], ["O", 0.6615, 0.2001, 0.9131], ["Ca", 0.1554, 0.1662, 0.629], ["O", 0.0189, 0.0061, 0.964], ["O", 0.9726, 0.6208, 0.7211], ["O", 0.3519, 0.621, 0.77], ["O", 0.5129, 0.4785, 0.6016], ["O", 0.5124, 0.014, 0.9637], ["O", 0.513, 0.52, 0.9632], ["Ca", 0.8164, 0.248, 0.7312], ["Ca", 0.9935, 0.7086, 0.8367], ["Ca", 0.691, 0.3591, 0.8811], ["Mg", 0.5213, 0.3474, 0.7266], ["Mg", 0.9961, 0.8335, 0.9454], ["O", 0.6362, 0.0717, 0.7554], ["O", 0.996, 0.4923, 0.6002], ["O", 0.3306, 0.0754, 0.8363], ["O", 0.7458, 0.191, 0.8563], ["O", 0.8291, 0.6749, 0.9636], ["O", 0.2125, 0.5963, 0.7024], ["Ca", 0.3254, 0.9932, 0.9419], ["O", 0.3187, 0.5137, 0.8569], ["O", 0.3171, 0.3332, 0.9142], ["Mg", 0.8421, 0.5264, 0.9442], ["Ca", 0.9922, 0.838, 0.6285], ["Ca", 0.5223, 0.8387, 0.6306], ["O", 0.9945, 0.6789, 0.9194], ["O", 0.5075, 0.9602, 0.7018], ["O", 0.8883, 0.1162, 0.7052]]}, "structure_after_r2scan": {"lattice_angstrom": [[9.567, 5.524, 0.0], [-9.567, 5.524, 0.0], [0.0, 0.0, 49.716]], "sites_fractional": [["Ga", 0.9994, 0.5, 0.5635], ["Ga", 0.1638, 0.8316, 0.5654], ["Ga", 0.9992, 0.999, 0.5641], ["Ga", 0.1679, 0.3321, 0.5648], ["Ga", 0.3359, 0.6647, 0.5663], ["Ga", 0.3279, 0.1619, 0.5649], ["Ga", 0.4976, 0.4925, 0.5641], ["Ga", 0.6671, 0.8364, 0.5639], ["Ga", 0.4966, 0.9957, 0.5643], ["Ga", 0.6667, 0.3305, 0.5638], ["Ga", 0.8321, 0.6665, 0.5652], ["Ga", 0.8341, 0.1662, 0.5626], ["N", 0.1691, 0.6666, 0.5523], ["N", 0.3305, 0.9972, 0.5518], ["N", 0.1654, 0.1658, 0.5512], ["N", 0.3341, 0.4984, 0.5519], ["N", 0.4986, 0.8308, 0.5515], ["N", 0.4983, 0.3276, 0.5514], ["N", 0.6642, 0.665, 0.5523], ["N", 0.8333, 0.9997, 0.5506], ["N", 0.6652, 0.1638, 0.5512], ["N", 0.8316, 0.5, 0.5516], ["N", 0.9977, 0.8308, 0.5516], ["N", 0.0015, 0.3337, 0.5512], ["Ga", 0.1679, 0.6674, 0.5128], ["Ga", 0.3328, 0.9997, 0.5125], ["Ga", 0.1667, 0.1668, 0.5123], ["Ga", 0.3334, 0.5002, 0.5126], ["Ga", 0.4995, 0.8327, 0.5124], ["Ga", 0.4995, 0.3322, 0.5123], ["Ga", 0.6665, 0.6665, 0.5126], ["Ga", 0.8335, 0.9998, 0.5118], ["Ga", 0.6661, 0.1661, 0.512], ["Ga", 0.8331, 0.5004, 0.5123], ["Ga", 0.9999, 0.8329, 0.5125], ["Ga", 0.0008, 0.3336, 0.5121], ["N", 0.0, 0.5, 0.4992], ["N", 0.1667, 0.8333, 0.4992], ["N", 0.0, 0.0, 0.4992], ["N", 0.1667, 0.3333, 0.4992], ["N", 0.3333, 0.6667, 0.4992], ["N", 0.3333, 0.1667, 0.4992], ["N", 0.5, 0.5, 0.4992], ["N", 0.6667, 0.8333, 0.4992], ["N", 0.5, 0.0, 0.4992], ["N", 0.6667, 0.3333, 0.4992], ["N", 0.8333, 0.6667, 0.4992], ["N", 0.8333, 0.1667, 0.4992], ["Ga", 0.0, 0.5, 0.4599], ["Ga", 0.1667, 0.8333, 0.4599], ["Ga", 0.0, 0.0, 0.4599], ["Ga", 0.1667, 0.3333, 0.4599], ["Ga", 0.3333, 0.6667, 0.4599], ["Ga", 0.3333, 0.1667, 0.4599], ["Ga", 0.5, 0.5, 0.4599], ["Ga", 0.6667, 0.8333, 0.4599], ["Ga", 0.5, 0.0, 0.4599], ["Ga", 0.6667, 0.3333, 0.4599], ["Ga", 0.8333, 0.6667, 0.4599], ["Ga", 0.8333, 0.1667, 0.4599], ["N", 0.1667, 0.6667, 0.447], ["N", 0.3333, 1.0, 0.447], ["N", 0.1667, 0.1667, 0.447], ["N", 0.3333, 0.5, 0.447], ["N", 0.5, 0.8333, 0.447], ["N", 0.5, 0.3333, 0.447], ["N", 0.6667, 0.6667, 0.447], ["N", 0.8333, 1.0, 0.447], ["N", 0.6667, 0.1667, 0.447], ["N", 0.8333, 0.5, 0.447], ["N", 0.0, 0.8333, 0.447], ["N", 1.0, 0.3333, 0.447], ["Ga", 0.1667, 0.6667, 0.4076], ["Ga", 0.3333, 1.0, 0.4076], ["Ga", 0.1667, 0.1667, 0.4076], ["Ga", 0.3333, 0.5, 0.4076], ["Ga", 0.5, 0.8333, 0.4076], ["Ga", 0.5, 0.3333, 0.4076], ["Ga", 0.6667, 0.6667, 0.4076], ["Ga", 0.8333, 1.0, 0.4076], ["Ga", 0.6667, 0.1667, 0.4076], ["Ga", 0.8333, 0.5, 0.4076], ["Ga", 0.0, 0.8333, 0.4076], ["Ga", 1.0, 0.3333, 0.4076], ["N", 0.0, 0.5, 0.3948], ["N", 0.1667, 0.8333, 0.3948], ["N", 0.0, 0.0, 0.3948], ["N", 0.1667, 0.3333, 0.3948], ["N", 0.3333, 0.6667, 0.3948], ["N", 0.3333, 0.1667, 0.3948], ["N", 0.5, 0.5, 0.3948], ["N", 0.6667, 0.8333, 0.3948], ["N", 0.5, 0.0, 0.3948], ["N", 0.6667, 0.3333, 0.3948], ["N", 0.8333, 0.6667, 0.3948], ["N", 0.8333, 0.1667, 0.3948], ["Ga", 0.0, 0.5, 0.3554], ["Ga", 0.1667, 0.8333, 0.3554], ["Ga", 0.0, 0.0, 0.3554], ["Ga", 0.1667, 0.3333, 0.3554], ["Ga", 0.3333, 0.6667, 0.3554], ["Ga", 0.3333, 0.1667, 0.3554], ["Ga", 0.5, 0.5, 0.3554], ["Ga", 0.6667, 0.8333, 0.3554], ["Ga", 0.5, 0.0, 0.3554], ["Ga", 0.6667, 0.3333, 0.3554], ["Ga", 0.8333, 0.6667, 0.3554], ["Ga", 0.8333, 0.1667, 0.3554], ["N", 0.1667, 0.6667, 0.3425], ["N", 0.3333, 1.0, 0.3425], ["N", 0.1667, 0.1667, 0.3425], ["N", 0.3333, 0.5, 0.3425], ["N", 0.5, 0.8333, 0.3425], ["N", 0.5, 0.3333, 0.3425], ["N", 0.6667, 0.6667, 0.3425], ["N", 0.8333, 1.0, 0.3425], ["N", 0.6667, 0.1667, 0.3425], ["N", 0.8333, 0.5, 0.3425], ["N", 0.0, 0.8333, 0.3425], ["N", 1.0, 0.3333, 0.3425], ["H", 0.3333, 1.0, 0.322], ["H", 0.1667, 0.1667, 0.322], ["H", 0.3333, 0.5, 0.322], ["H", 0.5, 0.8333, 0.322], ["H", 0.6667, 0.6667, 0.322], ["H", 0.6667, 0.1667, 0.322], ["H", 0.8333, 0.5, 0.322], ["H", 0.0, 0.8333, 0.322], ["H", 1.0, 0.3333, 0.322], ["Ga", 0.9995, 0.5003, 0.9989], ["Ga", 0.1644, 0.8334, 0.0014], ["Ga", 0.0045, 0.0021, 0.001], ["Ga", 0.1692, 0.3351, 0.9995], ["Ga", 0.3286, 0.6642, 0.9995], ["Ga", 0.335, 0.1698, 0.9996], ["Ga", 0.5035, 0.5049, 0.0001], ["Ga", 0.6677, 0.8351, 0.9992], ["Ga", 0.5, 0.0011, 0.0004], ["Ga", 0.6707, 0.34, 0.0006], ["Ga", 0.833, 0.6702, 0.0006], ["Ga", 0.8354, 0.1669, 0.9999], ["N", 0.1645, 0.6654, 0.013], ["N", 0.3337, 0.0021, 0.0128], ["N", 0.1696, 0.1705, 0.0131], ["N", 0.3342, 0.501, 0.0126], ["N", 0.4985, 0.8323, 0.0121], ["N", 0.5021, 0.3366, 0.0127], ["N", 0.6674, 0.6705, 0.0133], ["N", 0.8348, 0.0014, 0.0126], ["N", 0.6692, 0.1696, 0.0124], ["N", 0.8371, 0.5045, 0.013], ["N", 0.9994, 0.8347, 0.0139], ["N", 0.0014, 0.3347, 0.0121], ["Ga", 0.1662, 0.6661, 0.0521], ["Ga", 0.3335, 0.0006, 0.0521], ["Ga", 0.1673, 0.1675, 0.0522], ["Ga", 0.3334, 0.5001, 0.0519], ["Ga", 0.4997, 0.8328, 0.0517], ["Ga", 0.5001, 0.3338, 0.052], ["Ga", 0.6668, 0.6673, 0.0523], ["Ga", 0.8333, 1.0, 0.052], ["Ga", 0.6672, 0.1672, 0.052], ["Ga", 0.8344, 0.501, 0.0522], ["Ga", 0.9996, 0.8333, 0.0526], ["Ga", 0.0004, 0.3338, 0.0518], ["N", 0.0, 0.5, 0.0651], ["N", 0.1667, 0.8333, 0.0651], ["N", 0.0, 0.0, 0.0651], ["N", 0.1667, 0.3333, 0.0651], ["N", 0.3333, 0.6667, 0.0651], ["N", 0.3333, 0.1667, 0.0651], ["N", 0.5, 0.5, 0.0651], ["N", 0.6667, 0.8333, 0.0651], ["N", 0.5, 0.0, 0.0651], ["N", 0.6667, 0.3333, 0.0651], ["N", 0.8333, 0.6667, 0.0651], ["N", 0.8333, 0.1667, 0.0651], ["Ga", 0.0, 0.5, 0.1045], ["Ga", 0.1667, 0.8333, 0.1045], ["Ga", 0.0, 0.0, 0.1045], ["Ga", 0.1667, 0.3333, 0.1045], ["Ga", 0.3333, 0.6667, 0.1045], ["Ga", 0.3333, 0.1667, 0.1045], ["Ga", 0.5, 0.5, 0.1045], ["Ga", 0.6667, 0.8333, 0.1045], ["Ga", 0.5, 0.0, 0.1045], ["Ga", 0.6667, 0.3333, 0.1045], ["Ga", 0.8333, 0.6667, 0.1045], ["Ga", 0.8333, 0.1667, 0.1045], ["N", 0.1667, 0.6667, 0.1174], ["N", 0.3333, 1.0, 0.1174], ["N", 0.1667, 0.1667, 0.1174], ["N", 0.3333, 0.5, 0.1174], ["N", 0.5, 0.8333, 0.1174], ["N", 0.5, 0.3333, 0.1174], ["N", 0.6667, 0.6667, 0.1174], ["N", 0.8333, 1.0, 0.1174], ["N", 0.6667, 0.1667, 0.1174], ["N", 0.8333, 0.5, 0.1174], ["N", 0.0, 0.8333, 0.1174], ["N", 1.0, 0.3333, 0.1174], ["Ga", 0.1667, 0.6667, 0.1567], ["Ga", 0.3333, 1.0, 0.1567], ["Ga", 0.1667, 0.1667, 0.1567], ["Ga", 0.3333, 0.5, 0.1567], ["Ga", 0.5, 0.8333, 0.1567], ["Ga", 0.5, 0.3333, 0.1567], ["Ga", 0.6667, 0.6667, 0.1567], ["Ga", 0.8333, 1.0, 0.1567], ["Ga", 0.6667, 0.1667, 0.1567], ["Ga", 0.8333, 0.5, 0.1567], ["Ga", 0.0, 0.8333, 0.1567], ["Ga", 1.0, 0.3333, 0.1567], ["N", 0.0, 0.5, 0.1696], ["N", 0.1667, 0.8333, 0.1696], ["N", 0.0, 0.0, 0.1696], ["N", 0.1667, 0.3333, 0.1696], ["N", 0.3333, 0.6667, 0.1696], ["N", 0.3333, 0.1667, 0.1696], ["N", 0.5, 0.5, 0.1696], ["N", 0.6667, 0.8333, 0.1696], ["N", 0.5, 0.0, 0.1696], ["N", 0.6667, 0.3333, 0.1696], ["N", 0.8333, 0.6667, 0.1696], ["N", 0.8333, 0.1667, 0.1696], ["Ga", 0.0, 0.5, 0.209], ["Ga", 0.1667, 0.8333, 0.209], ["Ga", 0.0, 0.0, 0.209], ["Ga", 0.1667, 0.3333, 0.209], ["Ga", 0.3333, 0.6667, 0.209], ["Ga", 0.3333, 0.1667, 0.209], ["Ga", 0.5, 0.5, 0.209], ["Ga", 0.6667, 0.8333, 0.209], ["Ga", 0.5, 0.0, 0.209], ["Ga", 0.6667, 0.3333, 0.209], ["Ga", 0.8333, 0.6667, 0.209], ["Ga", 0.8333, 0.1667, 0.209], ["N", 0.1667, 0.6667, 0.2218], ["N", 0.3333, 1.0, 0.2218], ["N", 0.1667, 0.1667, 0.2218], ["N", 0.3333, 0.5, 0.2218], ["N", 0.5, 0.8333, 0.2218], ["N", 0.5, 0.3333, 0.2218], ["N", 0.6667, 0.6667, 0.2218], ["N", 0.8333, 1.0, 0.2218], ["N", 0.6667, 0.1667, 0.2218], ["N", 0.8333, 0.5, 0.2218], ["N", 0.0, 0.8333, 0.2218], ["N", 1.0, 0.3333, 0.2218], ["H", 0.3333, 1.0, 0.2424], ["H", 0.1667, 0.1667, 0.2424], ["H", 0.3333, 0.5, 0.2424], ["H", 0.5, 0.8333, 0.2424], ["H", 0.6667, 0.6667, 0.2424], ["H", 0.6667, 0.1667, 0.2424], ["H", 0.8333, 0.5, 0.2424], ["H", 0.0, 0.8333, 0.2424], ["H", 1.0, 0.3333, 0.2424], ["Mg", 0.1707, 0.1691, 0.9437], ["Ca", 0.2772, 0.9349, 0.7976], ["O", 0.8039, 0.8096, 0.6929], ["Mg", 0.6495, 0.6645, 0.6133], ["O", 0.3843, 0.151, 0.7081], ["O", 0.8364, 0.1707, 0.6002], ["Ca", 0.1118, 0.5665, 0.744], ["Ca", 0.2553, 0.4257, 0.6979], ["O", 0.326, 0.34, 0.739], ["O", 0.3061, 0.6478, 0.9623], ["O", 0.4796, 0.6728, 0.7032], ["O", 0.6245, 0.2441, 0.81], ["O", 0.167, 0.0017, 0.66], ["Mg", 0.3763, 0.7604, 0.6897], ["Ca", 0.8259, 0.1763, 0.8937], ["Mg", 0.9976, 0.9883, 0.8953], ["Ca", 0.3324, 0.9938, 0.6262], ["Mg", 0.6733, 0.6817, 0.9419], ["O", 0.2896, 0.8025, 0.9155], ["O", 0.104, 0.166, 0.8662], ["O", 0.703, 0.8177, 0.7512], ["Ca", 0.4397, 0.2835, 0.8212], ["Ca", 0.9318, 0.0724, 0.7461], ["O", 0.0551, 0.9902, 0.7264], ["O", 0.1594, 0.6883, 0.8604], ["O", 0.1656, 0.3372, 0.602], ["O", 0.7633, 0.3104, 0.6903], ["O", 0.9796, 0.8332, 0.87], ["O", 0.8378, 0.1654, 0.9615], ["Mg", 0.249, 0.1119, 0.7373], ["O", 0.0116, 0.3641, 0.6529], ["O", 0.6812, 0.5277, 0.9114], ["Mg", 0.6643, 0.153, 0.6156], ["O", 0.0526, 0.4113, 0.8994], ["Ca", 0.2116, 0.3724, 0.7739], ["O", 0.374, 0.0744, 0.7622], ["Ca", 0.1651, 0.6612, 0.6241], ["O", 0.6645, 0.319, 0.6015], ["O", 0.428, 0.8625, 0.8129], ["O", 0.3343, 0.1766, 0.9625], ["Ca", 0.3504, 0.4907, 0.6285], ["O", 0.5611, 0.6588, 0.6471], ["Ca", 0.6678, 0.9038, 0.7098], ["O", 0.3219, 0.1629, 0.602], ["Mg", 0.3387, 0.1805, 0.6721], ["O", 0.2994, 0.3296, 0.6634], ["O", 0.6224, 0.5221, 0.7132], ["Mg", 0.8498, 0.696, 0.898], ["Ca", 0.9864, 0.4973, 0.6819], ["O", 0.1675, 0.9969, 0.9119], ["Mg", 0.482, 0.0694, 0.7291], ["O", 0.4932, 0.1986, 0.6493], ["O", 0.939, 0.0557, 0.6514], ["O", 0.6767, 0.8436, 0.9619], ["Ca", 0.4792, 0.5018, 0.8851], ["O", 0.9902, 0.1438, 0.9186], ["Mg", 0.6733, 0.1789, 0.9511], ["Ca", 0.5411, 0.8528, 0.7763], ["Ca", 0.4847, 0.8221, 0.9405], ["Ca", 0.5127, 0.3504, 0.94], ["O", 0.9933, 0.6609, 0.6543], ["O", 0.5005, 0.9947, 0.6012], ["Ca", 0.286, 0.6342, 0.8905], ["O", 0.1717, 0.3374, 0.9616], ["O", 0.4629, 0.6418, 0.9156], ["Mg", 0.1365, 0.8052, 0.8928], ["Ca", 0.5069, 0.601, 0.7422], ["O", 0.0223, 0.3264, 0.7499], ["Ca", 0.2749, 0.6351, 0.8238], ["Ca", 0.1525, 0.824, 0.682], ["Mg", 0.1588, 0.3277, 0.8392], ["Mg", 0.4958, 0.3055, 0.6165], ["O", 0.8184, 0.6627, 0.603], ["Ca", 0.5263, 0.0533, 0.8392], ["O", 0.6849, 0.0706, 0.6491], ["Mg", 0.0059, 0.3293, 0.9452], ["Mg", 0.9669, 0.9946, 0.6865], ["Ca", 0.8627, 0.7532, 0.7309], ["Mg", 0.591, 0.1356, 0.674], ["Mg", 0.7491, 0.4492, 0.7143], ["Mg", 0.1387, 0.2941, 0.8965], ["Ca", 0.0951, 0.0276, 0.8296], ["O", 0.8427, 0.8444, 0.9191], ["O", 0.1507, 0.8248, 0.9647], ["O", 0.4936, 0.3332, 0.8635], ["O", 0.6788, 0.8439, 0.6012], ["Mg", 0.8559, 0.9975, 0.9463], ["O", 0.3186, 0.8086, 0.6558], ["Mg", 0.5843, 0.1883, 0.7735], ["O", 0.9943, 0.4918, 0.9607], ["O", 0.2184, 0.2515, 0.8098], ["Mg", 0.0217, 0.4859, 0.8642], ["Mg", 0.6222, 0.6468, 0.6828], ["Ca", 0.8305, 0.4972, 0.6251], ["O", 0.0556, 0.8473, 0.8038], ["Mg", 0.8162, 0.3217, 0.8287], ["Mg", 0.1479, 0.6716, 0.9446], ["O", 0.6865, 0.3517, 0.9634], ["Mg", 0.8714, 0.1752, 0.6671], ["O", 0.8509, 0.4825, 0.8528], ["Mg", 0.0006, 0.3349, 0.6144], ["O", 0.0368, 0.4047, 0.8289], ["O", 0.3462, 0.6623, 0.6034], ["O", 0.9899, 0.9996, 0.6006], ["O", 0.1535, 0.8289, 0.6023], ["Mg", 0.835, 0.0104, 0.6175], ["O", 0.6362, 0.3036, 0.7414], ["Mg", 0.345, 0.5021, 0.9455], ["Ca", 0.3022, 0.1548, 0.8794], ["O", 0.6602, 0.2012, 0.9132], ["Ca", 0.1472, 0.164, 0.6291], ["O", 0.0166, 0.0046, 0.964], ["O", 0.9376, 0.5885, 0.7241], ["O", 0.3342, 0.6128, 0.7727], ["O", 0.5064, 0.4781, 0.6016], ["O", 0.5088, 0.0114, 0.9633], ["O", 0.511, 0.5201, 0.963], ["Ca", 0.8077, 0.2414, 0.7305], ["Ca", 0.9795, 0.6983, 0.837], ["Ca", 0.6838, 0.3572, 0.8815], ["Mg", 0.4891, 0.333, 0.7254], ["Mg", 0.9945, 0.8323, 0.9456], ["O", 0.6331, 0.0576, 0.7545], ["O", 0.9904, 0.4915, 0.6005], ["O", 0.3169, 0.0637, 0.8371], ["O", 0.7382, 0.1761, 0.856], ["O", 0.8282, 0.6727, 0.9636], ["O", 0.1967, 0.6044, 0.7031], ["Ca", 0.3223, 0.991, 0.9415], ["O", 0.3094, 0.5045, 0.8565], ["O", 0.3124, 0.3271, 0.9138], ["Mg", 0.8423, 0.5239, 0.9448], ["Ca", 0.9889, 0.8386, 0.6278], ["Ca", 0.5158, 0.8382, 0.6302], ["O", 0.9894, 0.6748, 0.9192], ["O", 0.4996, 0.9628, 0.7004], ["O", 0.8759, 0.1068, 0.7055]]}, "definitions": "The barrier for holes is the channel's valence edge less the insulator's, and that for electrons is the insulator's conduction edge less the channel's. By our own rule, the glass's valence edge passes over one filled level for every 20 anions, which in oxides usually puts it 0.2 to 0.7 eV under the highest, and with nitrogen can put it further. Its conduction edge passes over up to as many empty levels that are spread over fewer than ten atoms.", "run_times": ["r²SCAN and HSE06 on the channel's crystal (4 atoms): 11 s on 16 vCPUs (Intel Xeon).", "melt, quench and vibrations of the glass with PET-MAD, 6 runs (120 atoms): 2,224 to 3,639 s each on 4 vCPUs (AMD EPYC).", "r²SCAN relaxation of the glass in the DFT code, 6 runs (120 atoms): 100 to 439 s each on 16 vCPUs (AMD EPYC, Intel Xeon).", "levels of the glass in the DFT code, once with HSE06 and twice with dielectric-dependent PBE0, 6 runs (120 atoms): 294 to 620 s each on 16 vCPUs (AMD EPYC).", "melt and quench of the insulator on the channel with PET-MAD, 10 runs (305 atoms): 1,133 to 4,837 s each on 16 vCPUs (AMD EPYC, Intel Xeon).", "r²SCAN relaxation of the stack in the DFT code, 10 runs (395 atoms): 416 to 1,172 s each on 16 vCPUs (AMD EPYC, Intel Xeon)."]}